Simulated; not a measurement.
{"formula": "Zn3GaAl12", "space_group": "P4/mmm", "property": "orbital make-up of the electronic states", "method": {"name": "r²SCAN, with Löwdin's projections of the states", "program": "our DFT code", "known_error": "In our tests on 61 crystals, our DFT code and VASP agreed within 0.05 eV on a centre and 1 point on a share nine times in ten, but another choice of orbitals often changes a share by 10 to 60% of itself, and typically moves a centre by 0.1 eV, or by 0.3 for an early metal's d and 0.7 for a metal's p."}, "notes": ["Our DFT code projects the states on free atoms' orbitals, made orthogonal by Löwdin's method, and our own script averages over energy, so counts and shares are approximate.", "A shell's centre is the mean energy of the middle 80% of its filled states, over all its element's atoms, and its marks are the means around their 10% and 90% points. Its count includes its share of the bonds, so a formally empty shell has one too.", "In our tests against measurement (in arXiv:1505.05245 and arXiv:2007.11150), r²SCAN put the d states of Zn and Cd 1.6 to 3.2 eV too high.", "Energies are from the Fermi level, and states are counted down to −17 eV. A shell may have gaps between its marks, so its centre is a mean and needn't be a level. Weight in a distant band can pull a mark far out, and the centre too.", "Densities of states are of both spins, and are converged to about 5%, except beside narrow peaks and in dips. Those at the Fermi level are averaged over about 0.1 eV, so beside a steep edge they take in its tail.", "The rest of the states lies in shells that aren't named, such as most elements' outer s, or in no orbital, as between the atoms. Most metals' empty p shells aren't projected on, so their neighbours' counts and shares take in part of that weight."], "values": {"filled_shells": {"Zn 3d": {"electrons_per_atom": 9.9, "centre_eV": -7.95, "lower_mark_eV": -8.2, "upper_mark_eV": -7.5}, "Ga 4s": {"electrons_per_atom": 1.1, "centre_eV": -5.87, "lower_mark_eV": -10.6, "upper_mark_eV": -1.1}, "Ga 4p": {"electrons_per_atom": 2.2, "centre_eV": -4.39, "lower_mark_eV": -9.1, "upper_mark_eV": -0.8}, "Al 3p": {"electrons_per_atom": 2.2, "centre_eV": -4.59, "lower_mark_eV": -9.1, "upper_mark_eV": -0.9}}, "states_at_the_fermi_level_per_eV_per_atom": 0.34, "mean_states_per_eV_per_atom_in_ranges_from_the_fermi_level": {"−1.5 to 0 eV": 0.33, "−0.3 to 0 eV": 0.36, "0 to 0.3 eV": 0.33, "0 to 1.5 eV": 0.36}, "shares_at_the_fermi_level_percent": {"Al 3p": 55, "Ga 4p": 5, "Ga 4s": 2, "Zn 3d": 1, "the rest": 38}, "states_at_the_fermi_level_per_eV_per_atom_of_its_element": {"Zn 3d": 0.019, "Ga 4s": 0.083, "Ga 4p": 0.26, "Al 3p": 0.25}}, "structure": {"cell": {"a": 3.981, "c": 15.924}, "sites": [["Zn", "1a", 0, 0, 0], ["Zn", "2g", 0, 0, 0.2493], ["Ga", "1b", 0, 0, 0.5], ["Al", "1c", 0.5, 0.5, 0], ["Al", "1d", 0.5, 0.5, 0.5], ["Al", "2h", 0.5, 0.5, 0.2485], ["Al", "4i", 0, 0.5, 0.1243], ["Al", "4i", 0, 0.5, 0.3725]], "relaxed_in": "r²SCAN", "starting_structure": "a calculated one from the Alexandria database"}, "ground_state": {"method": "r²SCAN", "program": "our DFT code", "energy_above_hull_meV_per_atom": 41, "magnetic_order": "none"}, "notes_on_the_results": {"notes": ["Within 1.5 eV of the Fermi level the density of states, per eV and atom and averaged over about 0.1 eV, is highest (0.39) at +0.80 eV. Within 1.5 eV of the Fermi level it is lowest (0.31) at −1.20 eV."]}, "run_times": {"this_property": ["Our DFT code, r²SCAN single point with density of states (16 atoms, 243 k-points, 1,445-point k-mesh for the density of states): 20 s on 16 vCPUs (AMD EPYC)."]}}